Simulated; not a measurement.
{"material": "amorphous SiO₂/largely crystalline HfO₂ with an oxide layer of 75% Dy and 25% Al", "family": "dipole layers between amorphous silica and largely crystalline hafnia", "design": {"dopant": "Dy", "codopant": "Al", "share": 25}, "added_cations_1e14_per_cm2": {"Al": 1.81, "Dy": 5.44}, "method": "Learned potentials made this structure. NEP89 quenched the two films, and PET-MAD relaxed them, and then, with every mass set to 25 u, melted the middle of the stack at 5000 K, held it at 3200 K for 4.5 ps, cooled it to 1400 K in 9 ps and then to 100 K, and relaxed it. r²SCAN in our DFT code at 500 eV (PAW, Γ point, dipole correction) then relaxed it for up to 12 steps, towards 0.12 eV/Å. Atoms tagged 0 stayed where the potentials put them, and those tagged 2 moved as one body. The undoped stacks' and crystalline oxides' values were calculated beforehand in our DFT code, with the same PAW files. A threshold shift is the vacuum step of a blank, which is the same stack with a layer of HfO₂, less this stack's. The learned potential is poor for open 4f shells, so it melted Y in place of Dy, and only the DFT relaxation tells the two apart. There Dy is trivalent, with its 4f electrons held in the core, so their levels are left out of the gap.", "check_against_measurements": "This method missed its check: for six elements, differences between mean shifts were 0.32 V off, where 0.25 was allowed and predicting no change gives 0.44. That supports a large change's direction, and not its size. The other quantities are unchecked. Measured with Al alone, in other stacks: +40 mV for each 10¹⁴/cm² (Suarez-Segovia et al., IEEE Electron Device Letters), and +0.12 V for 0.56 nm of its oxide (Zheng et al., IEEE Transactions on Electron Devices, 2022). Measured with Dy alone, in other stacks: about −0.25 V from a 1 nm cap, of which an unknown share reached the interface (Van Elshocht et al., Journal of Vacuum Science and Technology B 27, 209, 2009).", "limits": "There is no silicon channel, gate metal or fixed charge, and the layer was put at the interface by hand. The potentials have no explicit long-range electrostatics. PET-MAD's energies favour large dipoles more than r²SCAN's do, so it probably exaggerates differences between layers. The slab's free faces can set its gap. The melt's height is fixed by an assumed volume for each oxide, which the added thickness mostly repeats.", "note": "This is one small glass. Its step scatters from glass to glass by 0.6 to 1.2 V, depending on the layer, so only the mean of many is a prediction. A state's shares are as our DFT code divides it among the atoms, and another division would give other shares.", "caution": "Some of these results are doubtful; see the notes after them.", "zero_of_the_shifts": "The blank only adds HfO₂ to HfO₂, which should shift nothing, yet its vacuum step lies 0.26 ± 0.05 V from that of the stack with no layer, for an unknown cause. So the zero of these shifts is unsure by about that much, and those from the blank were mostly more negative than the measured ones.", "threshold_shift_of_all_cells_V": {"mean": -0.287, "standard_error": 0.082, "cells": 128, "mean_from_the_stack_with_no_layer": -0.023}, "r2SCAN": {"vacuum_step_hafnia_less_silica_eV": -1.321, "slab_gap_eV": 4.502, "highest_filled_state_shares": {"Si": 0.0, "O": 0.95, "Hf": 0.05, "Dy": 0.0, "Al": 0.0}, "lowest_empty_state_shares": {"Si": 0.0, "O": 0.4, "Hf": 0.6, "Dy": 0.0, "Al": 0.0}, "threshold_shift_V": -0.052, "largest_force_left_eV_per_angstrom": 0.33, "dopants": {"Al": {"effective_coordination_number": 3.94, "oxygen_bond_angstrom": 1.748, "share_of_its_oxygens_on_Si": 0.5, "share_of_its_oxygens_on_Hf": 0.38}, "Dy": {"effective_coordination_number": 4.76, "oxygen_bond_angstrom": 2.232, "share_of_its_oxygens_on_Si": 0.44, "share_of_its_oxygens_on_Hf": 0.6}}, "Si_O_Si_bridges": 41, "oxygens_on_one_Si": 14, "O_O_bonds": 0}, "structure_from_the_learned_potentials": {"cell_angstrom": [10.5, 10.5, 29.0], "elements": "Si Si Si O Si O Si O O O O Si Si Si Si O O Si O Si Si O O Si O Si O O Si O O Si O Si O Si Si O Si Si Si O O O O O O O O Si O O O O Si O O O O O O O O O O O O O O O O O O Hf Hf O O O O O O O O O Hf O O O O O O O O Hf O O O Hf O Hf O O Hf O Hf Hf Hf O O O Hf O O Hf Hf O O Hf O O Hf Hf O O O Hf Hf O O Hf Hf O Hf O O O O Hf Hf O O Hf O O Dy O O Dy O O Dy O Dy O Al Dy O Dy O O O Al O O", "tags": "10111100011101110101110110100110100001000111000001010100100100000101011121111211211122212221211122121122112222222211222211212111121121211212122111111111111111111111", "positions_angstrom": [[2.925, 7.745, 12.651], [4.583, 10.281, 6.169], [4.452, 6.172, 10.572], [0.797, 0.423, 11.205], [0.646, 1.624, 18.785], [8.394, 4.282, 10.093], [7.96, 3.932, 8.555], [3.571, 0.845, 5.411], [2.392, 4.998, 7.673], [2.44, 4.378, 12.341], [5.706, 6.804, 9.736], [8.107, 9.947, 13.518], [2.43, 1.911, 5.928], [3.001, 2.987, 12.968], [4.953, 2.988, 10.566], [2.854, 0.378, 9.701], [4.439, 0.126, 7.772], [1.09, 5.245, 12.569], [9.932, 1.533, 7.427], [9.026, 5.477, 11.042], [9.72, 0.695, 11.272], [0.351, 1.739, 17.161], [4.771, 2.489, 8.95], [1.807, 9.877, 10.497], [3.083, 6.465, 9.79], [3.667, 1.329, 8.574], [4.251, 6.886, 12.042], [2.744, 3.464, 5.5], [8.448, 7.494, 6.726], [7.538, 8.462, 13.793], [1.763, 2.068, 13.479], [3.612, 7.319, 6.456], [0.313, 4.447, 13.79], [7.721, 10.218, 5.987], [0.664, 5.128, 5.807], [2.115, 6.365, 8.505], [6.062, 6.389, 8.195], [9.627, 2.124, 12.101], [2.249, 4.91, 6.048], [8.604, 1.15, 8.281], [9.87, 1.815, 5.824], [1.58, 6.773, 12.744], [0.72, 8.858, 9.727], [9.144, 7.02, 10.461], [9.361, 3.34, 5.486], [0.924, 1.578, 5.359], [7.606, 2.42, 8.096], [9.434, 7.773, 8.004], [8.337, 8.736, 5.685], [10.224, 7.593, 9.377], [4.711, 6.505, 7.334], [3.925, 2.404, 11.759], [7.852, 10.403, 7.6], [9.198, 10.012, 14.818], [9.651, 4.77, 6.23], [9.295, 4.494, 7.802], [0.651, 6.316, 9.083], [6.132, 10.405, 5.642], [3.072, 6.178, 5.4], [2.041, 5.176, 19.937], [4.128, 8.732, 5.87], [7.008, 7.414, 7.42], [8.808, 6.131, 5.895], [6.715, 4.896, 8.184], [2.352, 7.602, 7.466], [6.155, 10.486, 18.64], [8.712, 0.802, 5.244], [2.601, 8.959, 11.591], [2.51, 1.845, 7.555], [9.019, 0.868, 9.819], [4.761, 4.595, 10.652], [0.071, 5.042, 11.346], [8.637, 1.701, 23.683], [3.199, 6.883, 19.645], [9.209, 0.927, 16.215], [4.484, 6.931, 17.968], [4.317, 1.656, 20.148], [8.607, 3.452, 21.728], [3.896, 9.398, 17.576], [8.986, 10.028, 12.12], [0.952, 8.687, 23.756], [4.6, 8.651, 20.076], [5.916, 3.564, 18.95], [9.994, 1.519, 19.921], [4.762, 5.19, 22.212], [8.641, 8.694, 23.692], [8.604, 10.441, 21.736], [9.782, 6.985, 18.075], [5.881, 3.443, 21.916], [3.391, 1.694, 23.694], [8.61, 6.952, 21.727], [3.26, 8.175, 14.151], [0.637, 6.946, 21.927], [3.55, 3.539, 19.612], [1.526, 0.255, 18.856], [1.777, 6.895, 18.105], [3.393, 8.685, 23.683], [7.351, 6.943, 23.309], [9.559, 2.401, 14.799], [10.017, 5.198, 22.214], [0.867, 8.728, 16.493], [7.258, 8.557, 19.674], [7.346, 3.447, 23.309], [3.358, 6.923, 21.734], [8.504, 7.012, 19.642], [3.491, 10.345, 19.403], [10.017, 8.693, 22.225], [3.352, 10.446, 21.738], [3.352, 3.434, 21.729], [3.391, 5.181, 23.689], [10.018, 1.695, 22.221], [0.95, 1.696, 23.751], [0.948, 5.196, 23.746], [7.349, 10.445, 23.317], [5.755, 8.573, 18.213], [9.632, 5.219, 20.116], [0.629, 3.445, 21.93], [2.102, 10.441, 23.326], [6.202, 8.691, 23.74], [0.63, 10.443, 21.943], [8.203, 10.413, 19.58], [5.468, 5.159, 17.629], [6.196, 5.194, 23.738], [9.217, 3.921, 17.992], [8.638, 5.202, 23.679], [8.02, 3.777, 19.56], [5.913, 1.854, 17.887], [5.259, 5.756, 15.603], [7.187, 5.676, 18.904], [2.101, 6.937, 23.319], [0.614, 5.178, 18.537], [2.158, 8.666, 19.814], [4.76, 1.695, 22.218], [3.852, 1.663, 17.739], [6.198, 1.7, 23.741], [7.55, 1.829, 19.428], [9.77, 8.756, 20.089], [4.769, 8.689, 22.216], [0.631, 8.731, 18.488], [5.876, 10.444, 21.932], [7.459, 1.444, 16.662], [2.101, 3.441, 23.317], [5.883, 6.94, 21.918], [4.558, 5.279, 20.113], [8.983, 8.077, 16.023], [6.395, 2.47, 10.928], [3.582, 4.399, 17.727], [2.896, 7.903, 16.255], [6.322, 4.159, 13.708], [7.037, 8.072, 16.866], [9.537, 4.375, 15.808], [3.695, 3.308, 14.456], [6.874, 6.379, 13.864], [1.59, 2.952, 18.944], [5.195, 4.094, 14.966], [7.462, 2.715, 12.663], [5.73, 3.396, 16.455], [2.482, 2.884, 16.537], [8.135, 5.419, 12.36], [9.275, 10.022, 17.848], [7.208, 0.762, 13.576], [0.142, 2.67, 13.44], [8.525, 6.127, 15.262], [1.007, 4.582, 16.653]]}, "structure_after_r2SCAN": {"cell_angstrom": [10.5, 10.5, 29.0], "elements": "Si Si Si O Si O Si O O O O Si Si Si Si O O Si O Si Si O O Si O Si O O Si O O Si O Si O Si Si O Si Si Si O O O O O O O O Si O O O O Si O O O O O O O O O O O O O O O O O O Hf Hf O O O O O O O O O Hf O O O O O O O O Hf O O O Hf O Hf O O Hf O Hf Hf Hf O O O Hf O O Hf Hf O O Hf O O Hf Hf O O O Hf Hf O O Hf Hf O Hf O O O O Hf Hf O O Hf O O Dy O O Dy O O Dy O Dy O Al Dy O Dy O O O Al O O", "tags": "10111100011101110101110110100110100001000111000001010100100100000101011121111211211122212221211122121122112222222211222211212111121121211212122111111111111111111111", "positions_angstrom": [[2.998, 7.832, 12.546], [4.583, 10.281, 6.169], [4.473, 6.188, 10.54], [0.78, 0.365, 11.264], [0.56, 2.29, 18.499], [8.417, 4.328, 10.084], [7.96, 3.932, 8.555], [3.571, 0.845, 5.411], [2.392, 4.998, 7.673], [2.54, 4.483, 12.134], [5.724, 6.848, 9.723], [7.95, 10.203, 13.464], [2.43, 1.911, 5.928], [3.078, 3.14, 12.874], [5.03, 3.018, 10.53], [2.818, 0.444, 9.695], [4.439, 0.126, 7.772], [1.207, 5.342, 12.436], [9.932, 1.533, 7.427], [9.134, 5.486, 10.999], [9.723, 0.76, 11.246], [0.27, 2.382, 16.868], [4.771, 2.489, 8.95], [1.803, 9.909, 10.46], [3.087, 6.47, 9.786], [3.667, 1.329, 8.574], [4.317, 6.929, 12.002], [2.744, 3.464, 5.5], [8.448, 7.494, 6.726], [7.355, 8.733, 13.796], [1.832, 2.23, 13.375], [3.612, 7.319, 6.456], [0.486, 4.588, 13.697], [7.721, 10.218, 5.987], [0.664, 5.128, 5.807], [2.115, 6.365, 8.505], [6.062, 6.389, 8.195], [9.7, 2.249, 11.926], [2.249, 4.91, 6.048], [8.604, 1.15, 8.281], [9.87, 1.815, 5.824], [1.646, 6.879, 12.603], [0.728, 8.896, 9.68], [9.19, 7.052, 10.48], [9.361, 3.34, 5.486], [0.924, 1.578, 5.359], [7.606, 2.42, 8.096], [9.434, 7.773, 8.004], [8.337, 8.736, 5.685], [10.241, 7.628, 9.362], [4.711, 6.505, 7.334], [4.041, 2.461, 11.759], [7.852, 10.403, 7.6], [9.018, 10.284, 14.749], [9.651, 4.77, 6.23], [9.295, 4.494, 7.802], [0.649, 6.341, 9.067], [6.132, 10.405, 5.642], [3.072, 6.178, 5.4], [1.966, 5.799, 19.64], [4.128, 8.732, 5.87], [7.008, 7.414, 7.42], [8.808, 6.131, 5.895], [6.715, 4.896, 8.184], [2.352, 7.602, 7.466], [6.457, 11.0, 17.951], [8.712, 0.802, 5.244], [2.704, 8.997, 11.449], [2.51, 1.845, 7.555], [9.053, 0.84, 9.784], [4.815, 4.625, 10.573], [0.181, 5.042, 11.234], [8.55, 2.358, 23.409], [3.108, 7.476, 19.367], [9.209, 1.32, 16.009], [4.439, 7.553, 17.686], [4.277, 2.239, 19.874], [8.52, 4.109, 21.454], [3.897, 10.063, 17.389], [8.878, 10.185, 12.106], [0.865, 9.344, 23.482], [4.531, 9.354, 19.812], [5.763, 4.142, 18.711], [9.885, 2.228, 19.614], [4.674, 5.847, 21.939], [8.553, 9.351, 23.418], [8.517, 11.098, 21.462], [9.769, 7.582, 17.838], [5.794, 4.1, 21.642], [3.304, 2.351, 23.421], [8.522, 7.609, 21.453], [3.287, 8.362, 14.01], [0.55, 7.603, 21.653], [3.551, 4.151, 19.313], [1.387, 0.89, 18.6], [1.735, 7.524, 17.807], [3.305, 9.342, 23.409], [7.264, 7.6, 23.035], [9.495, 2.667, 14.471], [9.93, 5.855, 21.94], [0.85, 9.438, 16.265], [7.129, 9.253, 19.665], [7.258, 4.104, 23.035], [3.27, 7.58, 21.461], [8.33, 7.657, 19.299], [3.322, 11.002, 19.151], [9.93, 9.35, 21.952], [3.264, 11.104, 21.464], [3.265, 4.091, 21.455], [3.303, 5.838, 23.415], [9.93, 2.352, 21.947], [0.863, 2.353, 23.477], [0.86, 5.852, 23.473], [7.261, 11.102, 23.043], [5.704, 9.182, 18.128], [9.557, 5.911, 19.863], [0.542, 4.102, 21.656], [2.014, 11.098, 23.052], [6.114, 9.348, 23.466], [0.543, 11.1, 21.669], [8.15, 11.022, 19.336], [5.472, 5.78, 17.38], [6.109, 5.851, 23.464], [9.182, 4.542, 17.826], [8.55, 5.859, 23.406], [7.965, 4.35, 19.375], [5.917, 2.45, 17.634], [5.364, 6.211, 15.309], [7.073, 6.147, 18.877], [2.013, 7.594, 23.046], [0.505, 5.827, 18.272], [2.079, 9.285, 19.554], [4.673, 2.352, 21.945], [3.836, 2.267, 17.484], [6.111, 2.357, 23.468], [7.348, 2.402, 19.312], [9.686, 9.368, 19.829], [4.681, 9.346, 21.942], [0.545, 9.342, 18.239], [5.789, 11.101, 21.658], [7.705, 2.332, 16.515], [2.014, 4.098, 23.044], [5.796, 7.596, 21.644], [4.478, 5.93, 19.834], [8.849, 8.35, 15.874], [6.496, 2.552, 10.847], [3.568, 5.014, 17.418], [2.85, 8.579, 16.091], [6.218, 4.43, 13.428], [7.206, 8.177, 17.265], [9.465, 4.587, 15.638], [3.692, 3.649, 14.342], [6.912, 6.593, 13.589], [1.586, 3.54, 18.661], [5.181, 4.522, 14.756], [7.538, 2.973, 12.594], [5.779, 3.952, 16.261], [2.42, 3.494, 16.305], [8.338, 5.4, 12.38], [9.239, 10.556, 17.647], [7.093, 1.041, 13.49], [0.215, 2.846, 13.242], [8.457, 6.396, 15.11], [0.895, 5.147, 16.43]]}, "notes_on_the_results": {"known_limit": "Where our DFT code holds a lanthanide's 4f shell in the core, it uses pslibrary's PAW files with an added f projector. That projector was set by agreement with VASP, so a repeat in VASP isn't wholly independent. "}, "run_times": ["melt and quench of 2 cells with the learned potential PET-MAD, 64 runs (164 atoms): 2,226 to 5,604 s each on 4 vCPUs (AMD EPYC, Intel Xeon).", "r²SCAN relaxation in our DFT code, 128 runs (164 atoms): 126 to 999 s each on 16 vCPUs (AMD EPYC, Intel Xeon).", "HSE06 single point in our DFT code, 4 runs (164 atoms): 630 to 1,630 s each on 16 vCPUs (AMD EPYC, Intel Xeon)."]}